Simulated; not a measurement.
{"formula": "FeAl", "space_group": "P4/mmm", "property": "vacancy", "of": {"defect": "Al vacancy", "charge": 0}, "method": {"name": "r²SCAN supercell, relaxed in a fixed cell", "program": "dft", "known_error": "In 25 pure metals the vacancy's energy was 0.3 eV from the measured one on average and up to 1.1 eV off; no alloy or metallic compound was checked, and of magnetic compounds only two oxides, whose O vacancies were 0.3 and 0.9 eV too high."}, "notes": ["It is in an antiferromagnetic supercell of 64 atoms that repeats every 10.2 Å.", "In the compound the chemical potential of Al is at most its element's, and wherever it is lower, the vacancy costs less by as much.", "The remaining notes are on the crystal's structure and ground state.", "A real form can lie above another if it is made at high pressure or temperature. DFT can also misrank two forms, as r²SCAN puts rutile above anatase, and hcp Co above bcc.", "r²SCAN puts the magnetic metals Cr, Fe and Co too low in energy beside many of their compounds, so one that has been made can seem unstable, most of all where that element is among its competing phases.", "r²SCAN can give a metal moments that are too large, or that the real one lacks, and can choose the wrong order."], "caution": "Some of these results are doubtful; see the notes after them.", "values": {"formation_energy_with_its_atom_put_in_its_element_eV": 2.55, "the_same_with_no_atom_moved_eV": 2.75, "element_as": "fcc Al (space group Fm-3m)", "change_of_net_moment_muB": 0.0}, "structure": {"cell": {"a": 3.052, "c": 2.711}, "sites": [["Fe", "1a", 0, 0, 0], ["Al", "1d", 0.5, 0.5, 0.5]], "relaxed_in": "r²SCAN", "starting_structure": "a measured one from the Crystallography Open Database"}, "ground_state": {"method": "r²SCAN", "program": "dft", "energy_above_hull_meV_per_atom": 45, "magnetic_order": "antiferromagnetic"}, "notes_on_the_results": {"notes": ["Relaxing moves the nearest atoms: 8 Fe by 0.10 Å inwards on average; 6 Al by 0.03 Å outwards on average.", "A learned potential (PET-OMat) gave DFT its first guess. It finds the crystal itself ready to distort, which may be its own error, so it didn't look for other minima, and one may be lower.", "The remaining notes are on the crystal's structure and ground state.", "The crystal's relaxation began in space group Pm-3m with 2 atoms in the primitive cell, and didn't keep that symmetry.", "Another structure of this formula, one built by analogy with a form of FeGa, in space group R-3m, lies 34 meV per atom below the crystal."]}, "run_times": {"this_property": ["The learned potential PET-OMat, relaxations of a supercell with a vacancy (63 atoms, 1 defect position): 23 s on 16 vCPUs (AMD EPYC).", "r²SCAN relaxation in a fixed cell, 2 runs (3×3×3 k-mesh, spin-polarised, 5 steps): 49 s (63 atoms) and 53 s (64 atoms) on 16 vCPUs (AMD EPYC).", "r²SCAN single point, 2 runs (4 atoms, spin-polarised): 4 s (432 k-points) and 9 s (3,072 k-points) on 4 vCPUs (Intel Xeon 6975P-C).", "r²SCAN single point, 2 runs (63 atoms, spin-polarised): 42 s (3×3×3 k-mesh) and 2.7 min (192 k-points) on 16 vCPUs (AMD EPYC).", "Together these used 88 vCPU-minutes.", "Its runs, timed or not, include those on the perfect crystal, but not any shared ones behind its element's energy."]}}